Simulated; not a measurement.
{"formula": "BeSiN2", "space_group": "Pna2_1", "property": "relaxed structure and ground state", "method": {"name": "PBE+D3", "program": "dft", "in_general": "The crystal is relaxed with density functional theory in a plane-wave PAW code, using PBE+D3, with spin. That is PBE, a GGA functional, with the D3(BJ) correction for dispersion forces. DFT starts from a learned potential's guess (PET-MAD or PET-OMat) where that lies near the starting structure, and from the starting structure too where the guess goes far. A few collinear magnetic orders are tried wherever a moment survives, and the relaxation keeps the starting symmetry unless such an order lowers it. All this is at 0 K, for perfectly ordered crystals, without zero-point energy, spin–orbit coupling or a Hubbard U."}, "values": {"volume_Å3_per_atom": 8.28, "density_g_per_cm3": 3.26, "formation_energy_eV_per_atom": -1.301, "band_gap_eV": 5.12, "least_direct_gap_eV": 5.28, "magnetic_order": "none"}, "structure": {"cell": {"a": 4.962, "b": 5.726, "c": 4.663}, "sites": [["Be", "4a", 0.0829, 0.1252, 0], ["Si", "4a", 0.0858, 0.625, -0.0007], ["N", "4a", 0.0832, 0.1265, 0.3776], ["N", "4a", 0.0804, 0.6236, 0.3754]], "relaxed_in": "PBE+D3", "starting_structure": "a measured one from the Crystallography Open Database", "before_relaxation": {"space_group": "Pna2_1", "cell": {"a": 4.977, "b": 5.747, "c": 4.674}, "sites": [["Be", "4a", 0.083, 0.125, 0], ["Si", "4a", 0.083, 0.625, 0], ["N", "4a", 0.083, 0.125, 0.376], ["N", "4a", 0.083, 0.625, 0.376]]}}, "measured": ["Measured at an unlisted temperature: a = 4.977 Å, b = 5.747 Å and c = 4.674 Å (Eckerlin, Zeitschrift für anorganische und allgemeine Chemie 353, 225, 1967; COD 1535904). The relaxed volume is 0.9% smaller. In the measured cell, the relaxed fractional coordinates put every atom within 0.02 Å of its measured place."], "notes_on_the_results": {"notes": ["Relaxed BeSiN₂: space group Pna2_1, 16 atoms in the primitive cell, 8.28 Å³ per atom, 3.26 g/cm³", "Neighbours: Be has 4 N (1 at 1.75, 2 at 1.76 and 1 at 1.77 Å) [BeN₄ tetrahedron]. Si has 4 N (2 at 1.74 and 2 at 1.75 Å) [SiN₄ tetrahedron]. N1 has 2 Si at 1.74 and 1.75 Å and 2 Be at 1.76 Å. N2 has 2 Si at 1.74 and 1.75 Å and 2 Be at 1.75 and 1.77 Å. The shortest Be–Si distance is 2.85 Å, Be–Be 2.86 Å and Si–Si 2.86 Å.", "Formation energy: −1.301 eV per atom, from hcp Be (space group P6_3/mmc), Si (space group Fd-3m) and N₂ molecules.", "Magnetism: no moments survive from a start with parallel spins.", "Band gap (PBE+D3): 5.12 eV, indirect, from Γ to a point near k = (0, 0.35, 0). The least direct gap is 5.28 eV, at a point near k = (0, 0.28, 0). Here k is in the reciprocal axes of the conventional cell."]}, "run_times": {"this_calculation": ["PBE+D3 single point, 2 runs (16 atoms): 14 s (72 k-points, spin-polarised) and 16 s (300 k-points) on 4 vCPUs (AMD EPYC).", "PBE+D3 relaxation (16 atoms, 72 k-points, 5 steps): 15 s on 4 vCPUs (AMD EPYC).", "PBE+D3 single point with band energies, 3 runs (16 atoms, 72 k-points): from 9 s (bands at 7 k-points) to 25 s (bands at 95 k-points) on 4 vCPUs (AMD EPYC), summing to 44 s.", "s-dftd3, D3 dispersion energies at several volumes (16 atoms): 2 s on 4 vCPUs (AMD EPYC).", "Together these used 6.1 vCPU-minutes."]}}